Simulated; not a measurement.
{"series": "Monolayers with Se on the site of an anion beside Se on the site of an anion in the same plane of atoms", "what_changes": "the host", "about": "These values are gathered from the members' own records, and the series may have further members that aren't given here. A pair of members is compared in the methods that have both. The methods disagree on it if two put it in opposite orders, each by more than any stated margin, and it's otherwise too close to tell if one is within that margin. Signs are counted likewise. A percentage is null where the mean size is within the margin. Agreement between methods doesn't show that they're right.", "quantities": [{"quantity": "the neutral defect's formation energy, with every element from its own phase, in eV", "methods_and_checks": ["Plane-wave DFT, of single defects or pairs in free-standing monolayers, in cells of 72 to 252 sites at Γ, with no spin–orbit coupling. Each charge's lowest shape and spin was searched for, and charged cells are corrected to a lone defect. HSE06, r²SCAN+rVV10 and rev-vdW-DF2 are relaxed on their own lattices. The screened hybrid, whose exact exchange follows the sheet's screening, is a single point on HSE06's structure. X_Y is X on a site of Y, v a vacancy, ad an adatom and i an interstitial. The levels missed their lab check, by about 15% of the gap against 12 that were measured on substrates, and ordered those no better than chance. HSE06's type of doping was right in 24 of 26 cases. No formation energy was checked against a measurement."], "members": [{"member": "Se_S–Se_S in MoS₂", "HSE06": 0.62, "r²SCAN+rVV10": 0.74, "rev-vdW-DF2": 0.83}, {"member": "Se_S–Se_S in WS₂", "HSE06": 0.81, "r²SCAN+rVV10": 0.94, "rev-vdW-DF2": 1.01}, {"member": "Se_Te–Se_Te in MoTe₂", "HSE06": -1.17, "r²SCAN+rVV10": -1.25, "rev-vdW-DF2": -1.2}], "agreement": {"margin": 0.1, "all methods": {"on_each_member's_sign": {"agree": 3, "disagree": 0}, "on_each_pair's_order": {"agree": 3, "disagree": 0}}, "r²SCAN+rVV10 against HSE06": {"on_each_member's_sign": {"agree": 3, "disagree": 0}, "on_each_pair's_order": {"agree": 3, "disagree": 0}, "mean_difference": 0.0567, "mean_absolute_difference_as_percent_of_the_mean_size": 12.7, "mean_absolute_difference_in_changes_between_members_as_percent_of_their_mean_size": 10.6}, "rev-vdW-DF2 against HSE06": {"on_each_member's_sign": {"agree": 3, "disagree": 0}, "on_each_pair's_order": {"agree": 3, "disagree": 0}, "mean_difference": 0.127, "mean_absolute_difference_as_percent_of_the_mean_size": 16.9, "mean_absolute_difference_in_changes_between_members_as_percent_of_their_mean_size": 12.1}}}]}